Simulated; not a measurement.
{"formula": "WPd4Pt4", "space_group": "I4/mmm", "property": "orbital make-up of the electronic states", "method": {"name": "r²SCAN, with Löwdin's projections of the states", "program": "our DFT code", "known_error": "In our tests on 61 crystals, our DFT code and VASP agreed within 0.05 eV on a centre and 1 point on a share nine times in ten, but another choice of orbitals often changes a share by 10 to 60% of itself, and typically moves a centre by 0.1 eV, or by 0.3 for an early metal's d and 0.7 for a metal's p."}, "notes": ["Our DFT code projects the states on free atoms' orbitals, made orthogonal by Löwdin's method, and our own script averages over energy, so counts and shares are approximate.", "A shell's centre is the mean energy of the middle 80% of its filled states, over all its element's atoms, and its marks are the means around their 10% and 90% points. Its count includes its share of the bonds, so a formally empty shell has one too.", "Energies are from the Fermi level, and states are counted down to −12 eV, or −17 for W 5d. A shell may have gaps between its marks, so its centre is a mean and needn't be a level. Weight in a distant band can pull a mark far out, and the centre too.", "Densities of states are of both spins, and are converged to about 5%, except beside narrow peaks and in dips. Those at the Fermi level are averaged over about 0.1 eV, so beside a steep edge they take in its tail.", "The rest of the states lies in shells that aren't named, such as most elements' outer s, or in no orbital, as between the atoms. Most metals' empty p shells aren't projected on, so their neighbours' counts and shares take in part of that weight.", "These states are calculated without spin–orbit coupling, which would split Pt 5d and W 5d."], "values": {"filled_shells": {"W 5d": {"electrons_per_atom": 4.6, "centre_eV": -3.99, "lower_mark_eV": -6.4, "upper_mark_eV": -1.2}, "Pd 4d": {"electrons_per_atom": 9.2, "centre_eV": -2.98, "lower_mark_eV": -5.4, "upper_mark_eV": -0.9}, "Pt 5d": {"electrons_per_atom": 8.9, "centre_eV": -3.57, "lower_mark_eV": -6.0, "upper_mark_eV": -0.8}}, "states_at_the_fermi_level_per_eV_per_atom": 0.94, "mean_states_per_eV_per_atom_in_ranges_from_the_fermi_level": {"−1.5 to 0 eV": 1.12, "−0.3 to 0 eV": 1.14, "0 to 0.3 eV": 0.62, "0 to 1.5 eV": 0.7}, "shares_at_the_fermi_level_percent": {"Pd 4d": 42, "Pt 5d": 41, "W 5d": 7, "the rest": 9}, "states_at_the_fermi_level_per_eV_per_atom_of_its_element": {"W 5d": 0.63, "Pd 4d": 0.9, "Pt 5d": 0.87}}, "structure": {"cell": {"a": 8.328, "c": 3.916}, "sites": [["W", "2a", 0, 0, 0], ["Pd", "8i", 0.3292, 0, 0], ["Pt", "8h", 0.3384, 0.3384, 0]], "relaxed_in": "r²SCAN", "starting_structure": "a calculated one from the Alexandria database"}, "ground_state": {"method": "r²SCAN", "program": "our DFT code", "energy_above_hull_meV_per_atom": 0, "magnetic_order": "none"}, "notes_on_the_results": {"notes": ["Within 1.5 eV of the Fermi level the density of states, per eV and atom and averaged over about 0.1 eV, is highest (1.52) at the lower end of that range. Within 1.5 eV of the Fermi level it is lowest (0.43) at +0.40 eV."]}, "run_times": {"this_property": ["Our DFT code, r²SCAN single point with density of states (9 atoms, 10×10×10 k-mesh, 19×19×19 k-mesh for the density of states): 24 s on 16 vCPUs (AMD EPYC)."]}}